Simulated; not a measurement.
{"formula": "Co2Pd", "space_group": "I4/mmm", "property": "electric field gradients and quadrupole couplings", "method": {"name": "r²SCAN", "program": "our DFT code", "known_error": "In our tests on 74 crystals, none a known magnet or with a U, 83 quadrupole couplings lay typically 10% from the measured ones, but small ones can be far off, and in four salts with nearly degenerate d orbitals Fe's Mössbauer splittings were mostly 1.6 to 3 times too large."}, "notes": ["The gradients are for atoms at rest. Vzz is the tensor's principal value of largest size. A coupling is the size of eQVzz/h, for the isotope's tabulated quadrupole moment Q (Stone, IAEA, INDC(NDS)-0833, 2021).", "The gradient at Pd is what is left of large parts that cancel. In our repeats of gradients over 0.3 × 10²¹ V/m² that passed our other checks, our DFT code's and VASP's sizes differed by over a quarter at 3 of 36 sites of Pd and 12 of 55 of Pt.", "The gradients are those of the magnetic state, whose order, uneven filling of the orbitals or slight distortion can give a site a gradient or an asymmetry that the structure's symmetry forbids. Where it makes a site's atoms differ, the largest is given. An NQR line leaves out the hyperfine field of that order, which would split it.", "The remaining notes are on the crystal's structure and ground state.", "r²SCAN puts the magnetic metals Cr, Fe and Co too low in energy beside many of their compounds, so one that has been made can seem unstable, most of all where that element is among its competing phases.", "r²SCAN can give a metal moments that are too large, or that the real one lacks, and can choose the wrong order."], "caution": "Some of these results are doubtful; see the notes after them.", "structure": {"cell": {"a": 2.617, "c": 10.802}, "sites": [["Co", "4e", 0, 0, 0.324], ["Pd", "2a", 0, 0, 0]], "relaxed_in": "r²SCAN", "starting_structure": "a calculated one from the Alexandria database"}, "values": {"sites": {"Co": {"Vzz_1e21_V_per_m2": 1.43, "asymmetry": 0.0, "Vzz_axis": "along c", "isotope": "59Co", "quadrupole_coupling_size_MHz": 14.6, "highest_NQR_line_MHz": 3.12}, "Pd": {"Vzz_1e21_V_per_m2": 2.96, "asymmetry": 0.0, "isotope": "105Pd", "quadrupole_coupling_size_MHz": 47.2, "highest_NQR_line_MHz": 14.1}}}, "ground_state": {"method": "r²SCAN", "program": "our DFT code", "energy_above_hull_meV_per_atom": 64, "magnetic_order": "ferromagnetic"}, "notes_on_the_results": {"notes": ["By Löwdin's projections, Co's d orbitals hold 7.71 electrons, and dxy + dx²−y² − (dxz + dyz)/2 − dz² is +0.06, with z along the axis of Vzz. These counts move charge from anions to cations, so they compare only between sites with like neighbours, and to about 0.03 electron. A positive imbalance makes Vzz more positive, but uneven p orbitals, which aren't counted, often outweigh it.", "At Pd, a coarser mesh of k-points may change the gradient by up to a quarter, or by 0.04 × 10²¹ V/m² where it is small.", "The remaining notes are on the crystal's structure and ground state.", "Learned potentials relaxed some other structures of this formula and put them higher, and DFT didn't calculate them, so one may still be lower."]}, "run_times": {"this_property": ["Our DFT code, r²SCAN single point with electric field gradients, 2 runs (3 atoms, spin-polarised): 33 s (11,979 k-points) and 75 s (30,375 k-points) on 16 vCPUs (AMD EPYC).", "Our DFT code, r²SCAN single point (3 atoms, 6,561 k-points, spin-polarised): 67 s on 4 vCPUs (AMD EPYC).", "Together these used 33 vCPU-minutes."]}}